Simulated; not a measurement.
{"material": "amorphous SiO₂/largely crystalline HfO₂ with an oxide layer of 75% Ba and 25% Dy", "family": "dipole layers between amorphous silica and largely crystalline hafnia", "design": {"dopant": "Ba", "codopant": "Dy", "share": 25}, "added_cations_1e14_per_cm2": {"Ba": 5.44, "Dy": 1.81}, "method": "Learned potentials made this structure. NEP89 quenched the two films, and PET-MAD relaxed them, and then, with every mass set to 25 u, melted the middle of the stack at 5000 K, held it at 3200 K for 4.5 ps, cooled it to 1400 K in 9 ps and then to 100 K, and relaxed it. r²SCAN in our DFT code at 500 eV (PAW, Γ point, dipole correction) then relaxed it for up to 12 steps, towards 0.12 eV/Å. Atoms tagged 0 stayed where the potentials put them, and those tagged 2 moved as one body. The undoped stacks' and crystalline oxides' values were calculated beforehand in our DFT code, with the same PAW files. A threshold shift is the vacuum step of a blank, which is the same stack with a layer of HfO₂, less this stack's. The learned potential is poor for open 4f shells, so it melted Y in place of Dy, and only the DFT relaxation tells the two apart. There Dy is trivalent, with its 4f electrons held in the core, so their levels are left out of the gap.", "check_against_measurements": "This method missed its check: for six elements, differences between mean shifts were 0.32 V off, where 0.25 was allowed and predicting no change gives 0.44. That supports a large change's direction, and not its size. The other quantities are unchecked. No measured shift was compared for Ba. Measured with Dy alone, in other stacks: about −0.25 V from a 1 nm cap, of which an unknown share reached the interface (Van Elshocht et al., Journal of Vacuum Science and Technology B 27, 209, 2009).", "limits": "There is no silicon channel, gate metal or fixed charge, and the layer was put at the interface by hand. The potentials have no explicit long-range electrostatics. PET-MAD's energies favour large dipoles more than r²SCAN's do, so it probably exaggerates differences between layers. The slab's free faces can set its gap. The melt's height is fixed by an assumed volume for each oxide, which the added thickness mostly repeats.", "note": "This is one small glass. Its step scatters from glass to glass by 0.6 to 1.2 V, depending on the layer, so only the mean of many is a prediction. A state's shares are as our DFT code divides it among the atoms, and another division would give other shares.", "caution": "Some of these results are doubtful; see the notes after them.", "zero_of_the_shifts": "The blank only adds HfO₂ to HfO₂, which should shift nothing, yet its vacuum step lies 0.26 ± 0.05 V from that of the stack with no layer, for an unknown cause. So the zero of these shifts is unsure by about that much, and those from the blank were mostly more negative than the measured ones.", "threshold_shift_of_all_cells_V": {"mean": -1.202, "standard_error": 0.08, "cells": 128, "mean_from_the_stack_with_no_layer": -0.937}, "r2SCAN": {"vacuum_step_hafnia_less_silica_eV": 1.11, "slab_gap_eV": 3.007, "highest_filled_state_shares": {"Si": 0.0, "O": 0.96, "Hf": 0.04, "Dy": 0.0, "Ba": 0.0}, "lowest_empty_state_shares": {"Si": 0.14, "O": 0.65, "Hf": 0.03, "Dy": 0.01, "Ba": 0.16}, "threshold_shift_V": -2.503, "largest_force_left_eV_per_angstrom": 0.664, "dopants": {"Ba": {"effective_coordination_number": 5.83, "oxygen_bond_angstrom": 2.722, "share_of_its_oxygens_on_Si": 0.53, "share_of_its_oxygens_on_Hf": 0.63}, "Dy": {"effective_coordination_number": 5.67, "oxygen_bond_angstrom": 2.298, "share_of_its_oxygens_on_Si": 0.17, "share_of_its_oxygens_on_Hf": 0.83}}, "Si_O_Si_bridges": 43, "oxygens_on_one_Si": 10, "O_O_bonds": 0}, "structure_from_the_learned_potentials": {"cell_angstrom": [10.5, 10.5, 30.0], "elements": "Si O O O O O O O O O Si Si O Si O O O O O Si O O Si Si Si O O Si O O O O O Si Si Si Si O O O Si O Si O O Si O Si O O O O O O O Si Si O O Si O Si Si O O Si O O O O O Si Hf Hf O Hf Hf O O O Hf O Hf O O O O O O O O O O O Hf Hf O O O O O O O O O O O Hf O O O Hf O Hf Hf O Hf O O Hf O Hf Hf O O Hf O O Hf O O Hf Hf O Hf O O O Hf O Hf O O Hf O Dy Ba O Ba Ba Ba O O Ba O O O O Dy Ba O", "tags": "01001000000011111010000110011010001111010101011010101011001001100001111011121212221222222221112211222112122112121211121212221112211121211112122111111111111111111", "positions_angstrom": [[1.001, 0.464, 6.466], [0.664, 8.999, 10.095], [0.733, 9.462, 5.839], [10.414, 1.648, 6.125], [7.671, 8.055, 13.798], [9.079, 9.995, 8.803], [3.467, 5.588, 7.678], [7.79, 6.24, 5.478], [2.524, 7.428, 5.853], [0.857, 7.606, 7.791], [3.625, 1.691, 6.93], [9.263, 5.832, 6.061], [0.074, 0.973, 10.452], [6.053, 9.837, 11.618], [6.623, 0.73, 12.197], [9.249, 5.867, 13.586], [7.199, 6.263, 11.953], [1.061, 4.887, 8.028], [1.109, 2.422, 12.287], [0.24, 6.236, 8.421], [2.949, 3.075, 7.416], [9.174, 3.035, 8.158], [0.988, 7.881, 6.188], [6.603, 5.633, 10.63], [2.447, 2.612, 13.177], [4.939, 6.402, 5.53], [7.831, 2.153, 6.1], [0.141, 1.131, 12.077], [0.209, 6.444, 10.009], [4.55, 7.909, 7.61], [4.801, 2.229, 10.113], [6.599, 3.22, 8.158], [0.977, 0.293, 8.072], [2.572, 4.368, 8.291], [7.636, 2.061, 12.128], [0.078, 10.322, 9.344], [0.27, 7.719, 11.062], [7.245, 9.191, 10.68], [10.41, 6.859, 5.468], [5.324, 8.85, 12.624], [3.802, 6.824, 6.645], [7.816, 2.488, 10.514], [9.294, 2.764, 6.534], [7.748, 4.912, 9.736], [5.089, 1.95, 6.262], [8.389, 6.975, 12.842], [2.992, 4.181, 9.832], [7.906, 3.385, 9.135], [9.115, 1.465, 12.574], [3.947, 0.714, 8.163], [2.893, 2.789, 16.687], [9.305, 6.053, 7.685], [1.231, 4.988, 16.437], [6.349, 5.993, 7.64], [2.057, 3.632, 14.395], [4.182, 3.567, 10.783], [7.565, 9.588, 9.134], [6.233, 4.165, 5.703], [1.53, 7.524, 12.02], [6.339, 5.727, 6.033], [6.504, 0.295, 8.908], [5.024, 0.8, 9.382], [1.558, 3.445, 16.023], [2.498, 0.951, 6.018], [7.126, 8.416, 8.115], [6.422, 2.822, 6.571], [9.533, 4.225, 5.808], [9.369, 7.838, 11.816], [5.779, 6.912, 9.89], [7.114, 3.032, 13.26], [4.757, 10.19, 10.56], [5.906, 7.376, 8.345], [1.148, 9.266, 17.213], [9.768, 1.85, 17.874], [7.05, 4.361, 20.839], [8.851, 7.068, 24.103], [5.332, 8.663, 20.314], [1.848, 8.322, 22.519], [3.642, 4.556, 20.919], [1.851, 0.347, 22.713], [3.6, 9.734, 23.002], [5.35, 8.322, 22.521], [3.044, 1.247, 18.155], [0.103, 5.918, 24.526], [3.6, 3.111, 24.474], [8.85, 5.595, 22.717], [0.1, 8.358, 24.475], [5.349, 3.071, 22.517], [7.096, 3.11, 24.473], [7.1, 8.36, 24.478], [3.602, 0.671, 24.527], [3.462, 2.174, 19.769], [3.62, 9.611, 20.934], [3.765, 8.063, 14.714], [3.601, 4.483, 23.002], [0.1, 9.732, 23.005], [9.355, 3.946, 18.422], [6.392, 9.814, 15.701], [0.101, 3.109, 24.472], [7.099, 0.67, 24.532], [1.851, 3.072, 22.517], [10.178, 10.476, 17.262], [0.075, 4.108, 20.908], [3.601, 5.92, 24.53], [7.93, 1.4, 16.822], [8.85, 8.322, 22.521], [5.352, 0.346, 22.713], [8.778, 3.438, 20.361], [5.06, 1.036, 17.65], [5.349, 5.597, 22.714], [9.133, 6.281, 16.898], [7.1, 9.733, 23.007], [3.819, 7.188, 20.008], [1.852, 7.067, 24.101], [2.01, 3.469, 20.225], [8.142, 9.042, 18.439], [5.764, 8.19, 14.717], [8.849, 0.346, 22.718], [5.667, 5.307, 18.406], [5.351, 1.818, 24.101], [6.608, 7.074, 20.252], [8.85, 1.818, 24.102], [5.35, 7.068, 24.103], [7.099, 5.921, 24.527], [2.286, 9.912, 18.836], [2.081, 8.48, 20.256], [0.143, 2.637, 16.05], [0.101, 0.67, 24.528], [1.852, 1.819, 24.1], [0.131, 9.186, 20.731], [5.559, 8.83, 18.34], [10.471, 5.75, 18.3], [7.099, 4.484, 23.002], [0.809, 8.611, 15.337], [0.101, 4.483, 23.002], [2.53, 10.455, 16.327], [8.743, 1.658, 19.612], [9.232, 6.688, 19.603], [8.772, 8.499, 20.312], [1.853, 5.597, 22.711], [6.709, 10.418, 17.61], [3.596, 8.361, 24.472], [8.85, 3.072, 22.519], [5.369, 5.428, 20.308], [5.358, 4.654, 10.927], [7.248, 6.943, 17.927], [1.15, 6.304, 14.248], [7.094, 9.608, 20.888], [8.427, 4.314, 15.427], [5.169, 1.972, 15.236], [9.09, 10.135, 14.828], [1.752, 4.953, 18.981], [3.171, 1.282, 13.694], [3.436, 7.944, 10.606], [6.148, 6.772, 15.967], [1.231, 7.576, 18.419], [3.543, 3.403, 12.242], [1.111, 2.108, 18.744], [2.403, 9.748, 14.305], [3.562, 6.272, 17.411], [0.652, 10.4, 12.948]]}, "structure_after_r2SCAN": {"cell_angstrom": [10.5, 10.5, 30.0], "elements": "Si O O O O O O O O O Si Si O Si O O O O O Si O O Si Si Si O O Si O O O O O Si Si Si Si O O O Si O Si O O Si O Si O O O O O O O Si Si O O Si O Si Si O O Si O O O O O Si Hf Hf O Hf Hf O O O Hf O Hf O O O O O O O O O O O Hf Hf O O O O O O O O O O O Hf O O O Hf O Hf Hf O Hf O O Hf O Hf Hf O O Hf O O Hf O O Hf Hf O Hf O O O Hf O Hf O O Hf O Dy Ba O Ba Ba Ba O O Ba O O O O Dy Ba O", "tags": "01001000000011111010000110011010001111010101011010101011001001100001111011121212221222222221112211222112122112121211121212221112211121211112122111111111111111111", "positions_angstrom": [[1.001, 0.464, 6.466], [0.597, 9.007, 10.132], [0.733, 9.462, 5.839], [10.414, 1.648, 6.125], [7.785, 7.962, 13.79], [9.079, 9.995, 8.803], [3.467, 5.588, 7.678], [7.79, 6.24, 5.478], [2.524, 7.428, 5.853], [0.857, 7.606, 7.791], [3.625, 1.691, 6.93], [9.263, 5.832, 6.061], [0.089, 1.012, 10.409], [6.08, 9.807, 11.574], [6.679, 0.709, 12.128], [9.037, 5.58, 13.521], [7.126, 6.278, 11.902], [1.061, 4.887, 8.028], [1.18, 2.468, 12.206], [0.24, 6.236, 8.421], [2.949, 3.075, 7.416], [9.174, 3.035, 8.158], [0.988, 7.881, 6.188], [6.663, 5.62, 10.529], [2.544, 2.602, 13.065], [4.939, 6.402, 5.53], [7.831, 2.153, 6.1], [0.19, 1.183, 12.023], [0.28, 6.423, 10.014], [4.55, 7.909, 7.61], [4.81, 2.127, 10.118], [6.599, 3.22, 8.158], [0.977, 0.293, 8.072], [2.572, 4.368, 8.291], [7.664, 2.047, 12.109], [0.082, 10.311, 9.349], [0.418, 7.697, 11.069], [7.295, 9.148, 10.674], [10.41, 6.859, 5.468], [5.486, 8.895, 12.725], [3.802, 6.824, 6.645], [7.819, 2.516, 10.51], [9.294, 2.764, 6.534], [7.845, 4.932, 9.691], [5.089, 1.95, 6.262], [8.393, 6.834, 12.807], [3.036, 4.148, 9.816], [7.906, 3.385, 9.135], [9.169, 1.526, 12.545], [3.947, 0.714, 8.163], [3.112, 2.673, 16.52], [9.305, 6.053, 7.685], [1.549, 4.926, 16.366], [6.349, 5.993, 7.64], [2.242, 3.639, 14.282], [4.249, 3.499, 10.699], [7.565, 9.588, 9.134], [6.233, 4.165, 5.703], [1.669, 7.546, 12.063], [6.339, 5.727, 6.033], [6.504, 0.295, 8.908], [4.992, 0.681, 9.396], [1.795, 3.39, 15.892], [2.498, 0.951, 6.018], [7.126, 8.416, 8.115], [6.422, 2.822, 6.571], [9.533, 4.225, 5.808], [9.524, 7.648, 11.912], [5.782, 6.886, 9.884], [7.077, 2.973, 13.25], [4.775, 10.069, 10.561], [5.906, 7.376, 8.345], [1.462, 9.19, 16.989], [10.059, 1.768, 17.689], [7.345, 4.276, 20.624], [9.131, 6.971, 23.886], [5.617, 8.583, 20.125], [2.127, 8.225, 22.302], [3.941, 4.457, 20.693], [2.13, 0.251, 22.496], [3.88, 9.638, 22.785], [5.63, 8.226, 22.304], [3.324, 1.167, 18.018], [0.383, 5.821, 24.31], [3.88, 3.014, 24.257], [9.13, 5.499, 22.5], [0.38, 8.261, 24.258], [5.628, 2.975, 22.3], [7.376, 3.013, 24.256], [7.379, 8.264, 24.261], [3.881, 0.574, 24.31], [3.708, 2.043, 19.638], [3.886, 9.515, 20.704], [3.971, 7.788, 14.481], [3.88, 4.386, 22.785], [0.38, 9.636, 22.788], [9.589, 3.855, 18.248], [6.61, 9.842, 15.651], [0.381, 3.013, 24.255], [7.379, 0.574, 24.315], [2.13, 2.976, 22.3], [10.51, 10.424, 17.062], [0.314, 3.986, 20.689], [3.881, 5.824, 24.313], [8.22, 1.371, 16.588], [9.129, 8.226, 22.304], [5.632, 0.25, 22.496], [9.012, 3.276, 20.18], [5.336, 1.021, 17.542], [5.629, 5.5, 22.497], [9.472, 6.147, 16.63], [7.38, 9.636, 22.79], [4.13, 7.088, 19.79], [2.132, 6.971, 23.884], [2.271, 3.375, 20.083], [8.447, 8.982, 18.229], [5.978, 8.196, 14.765], [9.129, 0.249, 22.501], [6.016, 5.204, 18.228], [5.631, 1.721, 23.884], [6.928, 7.008, 20.038], [9.13, 1.722, 23.885], [5.63, 6.971, 23.886], [7.378, 5.825, 24.31], [2.551, 9.839, 18.618], [2.365, 8.385, 20.042], [0.355, 2.627, 15.893], [0.381, 0.574, 24.311], [2.131, 1.723, 23.884], [0.422, 9.094, 20.511], [5.864, 8.832, 18.17], [10.763, 5.626, 18.128], [7.379, 4.387, 22.785], [0.969, 8.591, 15.121], [0.381, 4.387, 22.785], [2.877, 10.28, 16.029], [8.899, 1.51, 19.337], [9.518, 6.65, 19.34], [9.054, 8.434, 20.117], [2.133, 5.501, 22.494], [7.025, 10.457, 17.585], [3.876, 8.265, 24.256], [9.129, 2.975, 22.302], [5.664, 5.358, 20.119], [5.457, 4.57, 10.813], [7.586, 6.88, 17.784], [0.745, 6.228, 14.358], [7.372, 9.552, 20.66], [8.308, 4.067, 15.494], [5.279, 1.686, 15.014], [9.259, 10.106, 14.727], [2.021, 4.883, 18.854], [3.23, 1.225, 13.482], [4.051, 6.662, 12.14], [6.372, 6.701, 15.898], [1.538, 7.482, 18.164], [3.644, 3.472, 12.188], [1.362, 2.043, 18.589], [2.527, 9.604, 13.995], [3.842, 6.112, 17.246], [0.717, 10.448, 12.882]]}, "notes_on_the_results": {"known_limit": "Where our DFT code holds a lanthanide's 4f shell in the core, it uses pslibrary's PAW files with an added f projector. That projector was set by agreement with VASP, so a repeat in VASP isn't wholly independent. "}, "run_times": ["melt and quench of 2 cells with the learned potential PET-MAD, 64 runs (161 atoms): 2,192 to 5,043 s each on 4 vCPUs (AMD EPYC, Intel Xeon).", "r²SCAN relaxation in our DFT code, 128 runs (161 atoms): 113 to 1,314 s each on 16 vCPUs (AMD EPYC, Intel Xeon).", "HSE06 single point in our DFT code, 4 runs (161 atoms): 537 to 1,134 s each on 16 vCPUs (AMD EPYC, Intel Xeon)."]}